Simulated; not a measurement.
{"formula": "Ba2PdSe", "space_group": "Cmcm", "property": "optical response and colour of a metal", "method": {"name": "r²SCAN+rVV10", "program": "dft", "known_error": "In our tests on 21 metals, its reflectance near 633 nm missed the measured one by 4 percentage points in the median, but by 19 to 28 in copper, TiN and AuAl₂, and in an earlier test by 38 in VN."}, "notes": ["The spectrum is that of independent particles, without local fields or spin–orbit coupling. The free electrons' damping isn't calculated, but taken as 0.1 eV. The transitions between bands are smeared by 0.1 eV, and their lifetimes, which would smooth peaks and dips, are left out.", "A reflectance is a flat surface's at normal incidence, and the colour is that of its mirror reflection in daylight. They and ε are means over polarisations. The film is free-standing and has that mean ε, and the sunlight is AM1.5G. The sphere is far smaller than the wavelength, and a value for a range is a mean over photon energy. The dip is the lowest clear local minimum from 390 to 750 nm, and its place is only rough."], "caution": "Some of these results are doubtful; see the notes after them.", "values": {"unscreened_plasma_energy_of_free_electrons_eV": null, "polarisation_of_plasmon_and_onset": "none, as they are those of the mean ε", "lowest_plasmon_eV": null, "interband_onset_eV": null, "reflectance_percent": {"450 nm": 26, "550 nm": 30, "633 nm": 25, "650 nm": 25}, "permittivity_at_633_nm": {"ε1": 5.7, "ε2": 4.8}, "dip_in_reflectance": {"wavelength_nm": 400, "reflectance_percent": 24}, "interband_ε2": {"0.5 eV": 9.3, "0.75 eV": 5.9, "1 eV": 5.3, "1.25 eV": 7.9, "1.5 eV": 9.6, "2 eV": 5.1, "3 eV": 5.0, "5 eV": 4.0}, "colour_CIELAB": {"L*": 61, "a*": -5, "b*": 4, "C*": 6}, "sunlight_absorbed_by_an_opaque_piece_percent": 69, "daylight_through_a_10_nm_film_percent": 53, "width_of_hyperbolic_range_eV": 0.0, "absorption_of_a_small_sphere_in_water_um2_per_um3": {"400 to 700 nm": 16, "700 to 1350 nm": 7.5}, "mean_interband_ε2_from_800_to_2500_nm": 7.2}, "structure": {"cell": {"a": 4.511, "b": 25.43, "c": 4.677}, "sites": [["Ba", "4c", 0, 0.0613, 0.25], ["Ba", "4c", 0, 0.3179, 0.25], ["Pd", "4c", 0, 0.466, 0.25], ["Se", "4c", 0, 0.1886, 0.25]], "relaxed_in": "r²SCAN+rVV10", "starting_structure": "a calculated one from the Alexandria database"}, "ground_state": {"method": "r²SCAN+rVV10", "program": "dft", "energy_above_hull_meV_per_atom": 54, "magnetic_order": "none"}, "notes_on_the_results": {"notes": ["In this method it is a semimetal, whose few free carriers depend on how the Fermi level is smeared. Their plasma energy comes out about 0.9 eV (0.8 along a, 0.3 along b and 1.4 along c), which is too rough to count as a value, and the plasmon gets none either.", "Up to 8 eV, the mean ε₂ of the transitions between bands has local peaks of 9.6 at 1.5 eV, 6.7 at 2.3 eV, 6.6 at 3.7 eV and 5.1 at 6.9 eV. It is already over 1 at 0.3 eV, the lowest energy that is looked at, so no onset is given.", "Between 0.5 and 5 eV, a small sphere of it in water absorbs with its most prominent peak at 1.76 eV, where its cross-section for each volume is 13 μm² per μm³ and ε is 0.17 + 6.8i for the polarisation that absorbs most. By 5 eV that cross-section has risen further, to 46. The sphere's plasmon needs ε₁ near −3.5 and a small ε₂.", "From 6.84 eV to 7.75 eV, ε₁ is negative for one polarisation and positive for another, and that is the widest of several such stretches. But to count as hyperbolic it has to be larger in size than ε₂ in both, and no such range is 0.05 eV wide. Within that stretch it comes nearest at 7.29 eV, where ε is −0.98 + 4.0i along a, 1.1 + 4.4i along b and −0.73 + 4.7i along c.", "The remaining notes are on the crystal's structure and ground state.", "The ground state's bands, in r²SCAN+rVV10, touch or overlap only slightly, and that functional can close a real gap."]}, "run_times": {"this_property": ["r²SCAN+rVV10 single point with independent-particle optics (8 atoms, 240 k-points, 157 bands, k·p interpolation between the k-points): 2.4 min on 4 vCPUs (AMD EPYC)."]}}